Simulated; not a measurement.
{"material": "RuAl on α-Ga₂O₃(11-20)", "family": "contacts to zinc oxide and gallium oxide", "design": {"semiconductor": "alpha-Ga2O3", "face": "(11-20)", "contact": "RuAl"}, "name": "RuAl on α-Ga₂O₃(11-20)", "semiconductor": "alpha-Ga2O3", "semiconductor_face": "(11-20)", "contact": "RuAl", "contact_structure": "CsCl type", "contact_space_group": "Pm-3m", "spin": "none, so any magnetic order is left out", "terminating_element": null, "segregated_element": null, "method": "Periodic cells of alternating semiconductor and contact, each with two interfaces and its own orientation of the contact, which takes the strain. The learned potential PET-MAD chose each cell's endings and arrangement. Our DFT code then relaxed all but the semiconductor's middle in r²SCAN (PAW, 480 eV). A barrier joins r²SCAN's Fermi level to the bulk's HSE06 band edges through the electrostatic potential in that middle, with spin–orbit coupling in the valence edge. It and the interface energy are means of the cell's two interfaces. The interface energy is against the bulk semiconductor and the strained contact, whose strain energy is the learned potential's, at the chemical potentials given, which are in the middle of any range that is left free, and against the pure element for any added atoms. That with no reservoir has each cell at the potentials that favour it least, of those that the two crystals allow. A relaxation has settled once its forces are under 0.12 eV/Å and the next step promises under 0.03 eV, or once they are under 0.35 eV/Å and two steps have gained under 0.03 eV.", "check_against_measurements": {"summary": "This method failed its comparison with measurements on such contacts. Against published electron barriers of 28 contacts on ZnO and β-Ga₂O₃, it was 0.57 eV off (root mean square), and 0.28 eV too low on average. The difference between two contacts was 0.75 eV off, which is worse than the 0.25 eV of predicting none, as it makes barriers vary with the metal far more than measured ones do. Compounds and interface energies are unchecked. That comparison came before the search was made to favour stoichiometric faces, and a rerun of most of its cases was still worse than predicting none. The calculated gaps of ZnO and β-Ga₂O₃ are only 2.50 and 4.19 eV, against a measured 3.35 (as quoted in Allen's thesis, University of Canterbury, 2008) and 4.88 (as quoted by Mock et al., Physical Review B 96, 245205, 2017), so hole barriers are probably too low. So these values are this method's, and aren't known to be a real contact's.", "properties": {}}, "notes": ["every interface is clean and at 0 K; the search lets the outer 3 to 4 Å of each crystal mix, which for a reactive metal can take up most or all of the contact, as that may be only 11 Å thick", "the search is short and can miss the lowest arrangement, and the barriers have no image lowering or band bending", "the k-mesh is shifted to leave out the zone's centre, so states at a band's very edge aren't sampled; a negative barrier means that the Fermi level lies in the band, and its size is rough", "VASP supplied the band edges' small steps from the k-mesh to the true extrema, and the spin–orbit shift", "in choosing the cells, any more or less O than a stoichiometric face has was priced at whichever end of the semiconductor's range of chemical potentials favours it least"], "caution": "Some of these results are doubtful; see the notes after them.", "electron_barrier_eV": 0.22, "hole_barrier_eV": 4.41, "hse06_band_gap_eV": 4.62, "interface_energy_J_per_m2": -2.16, "interface_energy_with_no_reservoir_J_per_m2": 1.01, "values_are": "means over the cells", "cells_without_a_result": 0, "barrier_standard_error_eV": 0.57, "barrier_standard_error_is": "from the difference between a cell's two interfaces", "chemical_potentials_against_the_elements_eV": {"Ga": -2.59, "O": -1.72, "Ru": -0.71, "Al": -0.71}, "cells": [{"contact_face": "(110)", "contact_strains_percent": [6.2, -3.5], "area_angstrom2": 38.7, "formula": "Al22Ga32O55Ru15", "electron_barrier_eV": 0.52, "hole_barrier_eV": 4.1, "interface_energy_J_per_m2": -2.64, "rough_electron_barriers_at_the_semiconductors_upper_and_lower_faces_from_the_field_in_its_middle_eV": [1.62, -0.58], "k_mesh": [6, 4, 1], "largest_force_eV_per_angstrom": 0.083, "relaxation_settled": true, "thickest_mixed_layer_angstrom": 1.6, "contact_atoms": 37, "contact_atoms_over_3.6_angstrom_from_the_semiconductors": 20, "structure_from_the_learned_potential": {"lattice_angstrom": [[5.325, 0.0, 0.0], [0.659, 7.264, 0.0], [-0.764, 2.286, 35.097]], "species": ["Al", "Al", "Al", "Ru", "Ru", "Ru", "Al", "Al", "Al", "Al", "O", "O", "O", "O", "O", "O", "Ga", "Ga", "Ga", "Ga", "O", "O", "O", "O", "O", "O", "Ga", "Ga", "Ga", "Ga", "O", "O", "O", "O", "O", "O", "Ga", "Ga", "Ga", "Ga", "O", "O", "O", "O", "O", "O", "Ga", "Ga", "Ga", "Ga", "O", "O", "O", "O", "O", "O", "Ga", "Ga", "Ga", "Ga", "O", "O", "O", "O", "O", "O", "Ga", "Ga", "Ga", "Ga", "O", "O", "O", "O", "O", "O", "Ga", "Ga", "Ga", "Ga", "O", "O", "O", "O", "O", "O", "Ga", "Ga", "Ga", "Ga", "O", "O", "O", "O", "O", "O", "Al", "Al", "Al", "O", "Ru", "Ru", "Ru", "Al", "Al", "Al", "Ru", "Al", "Ru", "Al", "Ru", "Al", "Ru", "Al", "Ru", "Al", "Ru", "Al", "Ru", "Al", "Ru", "Al", "Ru", "Al"], "cartesian_positions_angstrom": [[2.786, 7.036, -13.541], [0.89, 4.697, -13.462], [4.054, 2.112, -13.438], [3.512, 4.563, -13.286], [5.387, 6.986, -13.274], [1.41, 2.277, -13.147], [0.725, 0.53, -11.386], [5.425, 3.279, -11.187], [4.125, 6.173, -11.165], [2.634, 3.252, -11.025], [4.059, 4.327, -10.482], [2.498, 6.694, -10.453], [5.366, 1.719, -10.211], [1.28, 4.012, -9.939], [2.802, 1.977, -9.71], [5.102, 6.51, -9.563], [1.663, 6.273, -8.811], [4.173, 1.083, -8.806], [1.317, 2.462, -8.662], [4.559, 4.694, -8.623], [4.803, 2.938, -7.971], [0.831, 0.7, -7.951], [3.042, 5.416, -7.836], [5.797, 5.433, -7.313], [3.502, 0.692, -7.061], [2.117, 2.92, -6.996], [1.949, 4.68, -6.248], [4.004, 2.574, -6.228], [4.341, 6.235, -6.218], [1.614, 1.038, -6.213], [3.878, 4.37, -5.53], [2.438, 6.532, -5.513], [5.472, 1.81, -5.275], [2.823, 1.803, -4.752], [1.195, 4.341, -4.531], [5.12, 6.559, -4.528], [1.357, 2.582, -3.738], [4.298, 1.05, -3.738], [4.627, 4.682, -3.738], [1.687, 6.214, -3.738], [0.873, 0.713, -2.982], [4.781, 2.919, -2.982], [3.157, 5.448, -2.76], [5.819, 5.448, -2.225], [3.536, 0.713, -2.003], [2.119, 2.919, -2.003], [4.349, 6.214, -1.246], [1.965, 4.682, -1.246], [1.635, 1.05, -1.246], [4.019, 2.582, -1.246], [3.865, 4.345, -0.489], [2.449, 6.551, -0.489], [5.49, 1.816, -0.267], [2.827, 1.816, 0.267], [1.203, 4.345, 0.489], [5.111, 6.551, 0.489], [1.357, 2.582, 1.246], [4.298, 1.05, 1.246], [4.627, 4.682, 1.246], [1.687, 6.214, 1.246], [0.873, 0.713, 2.003], [4.781, 2.919, 2.003], [3.157, 5.448, 2.225], [0.494, 5.448, 2.76], [3.536, 0.713, 2.982], [2.119, 2.919, 2.982], [4.349, 6.214, 3.738], [1.965, 4.682, 3.738], [1.635, 1.05, 3.738], [4.019, 2.582, 3.738], [3.866, 4.348, 4.505], [2.457, 6.56, 4.528], [5.485, 1.795, 4.728], [2.817, 1.808, 5.248], [1.214, 4.352, 5.494], [5.131, 6.534, 5.49], [4.293, 1.035, 6.195], [1.334, 2.571, 6.202], [4.645, 4.687, 6.225], [1.712, 6.262, 6.272], [4.755, 2.93, 6.963], [0.873, 0.756, 7.088], [3.187, 5.501, 7.266], [0.594, 5.484, 7.797], [3.562, 0.667, 7.915], [2.107, 2.944, 7.917], [3.89, 2.425, 8.612], [2.072, 4.652, 8.704], [4.438, 6.231, 8.725], [1.465, 1.276, 8.877], [3.907, 4.415, 9.412], [2.467, 6.854, 9.805], [5.386, 2.183, 9.728], [2.788, 1.926, 10.174], [1.256, 4.578, 10.436], [5.064, 6.788, 10.479], [5.069, 3.699, 10.554], [1.336, 6.237, 11.106], [3.023, 0.472, 11.137], [4.299, 3.839, 12.117], [2.544, 6.961, 13.283], [0.657, 4.431, 13.322], [4.174, 2.051, 13.361], [3.221, 4.579, 13.36], [1.488, 2.088, 13.464], [5.251, 6.884, 13.49], [4.308, 5.67, 15.435], [5.061, 3.278, 15.472], [0.366, 0.841, 15.483], [1.648, 5.676, 15.467], [2.411, 3.298, 15.439], [3.04, 0.852, 15.471], [2.686, 6.896, 17.547], [3.367, 4.484, 17.552], [4.039, 2.061, 17.552], [5.33, 6.881, 17.54], [0.697, 4.479, 17.549], [1.39, 2.069, 17.523], [0.377, 0.849, 19.603], [1.697, 5.69, 19.664], [2.344, 3.276, 19.62], [3.032, 0.834, 19.624], [4.367, 5.681, 19.658], [5.012, 3.273, 19.657]]}, "structure_relaxed_in_r2scan": {"lattice_angstrom": [[5.325, 0.0, 0.0], [0.659, 7.264, 0.0], [-0.801, 2.28, 35.097]], "species": ["Al", "Al", "Al", "Ru", "Ru", "Ru", "Al", "Al", "Al", "Al", "O", "O", "O", "O", "O", "O", "Ga", "Ga", "Ga", "Ga", "O", "O", "O", "O", "O", "O", "Ga", "Ga", "Ga", "Ga", "O", "O", "O", "O", "O", "O", "Ga", "Ga", "Ga", "Ga", "O", "O", "O", "O", "O", "O", "Ga", "Ga", "Ga", "Ga", "O", "O", "O", "O", "O", "O", "Ga", "Ga", "Ga", "Ga", "O", "O", "O", "O", "O", "O", "Ga", "Ga", "Ga", "Ga", "O", "O", "O", "O", "O", "O", "Ga", "Ga", "Ga", "Ga", "O", "O", "O", "O", "O", "O", "Ga", "Ga", "Ga", "Ga", "O", "O", "O", "O", "O", "O", "Al", "Al", "Al", "O", "Ru", "Ru", "Ru", "Al", "Al", "Al", "Ru", "Al", "Ru", "Al", "Ru", "Al", "Ru", "Al", "Ru", "Al", "Ru", "Al", "Ru", "Al", "Ru", "Al", "Ru", "Al"], "cartesian_positions_angstrom": [[2.839, 7.012, -13.547], [1.002, 4.682, -13.482], [4.155, 2.113, -13.454], [3.64, 4.566, -13.267], [5.438, 6.962, -13.224], [1.522, 2.265, -13.112], [0.795, 0.585, -11.381], [5.429, 3.332, -11.215], [4.156, 6.18, -11.134], [2.654, 3.261, -11.018], [4.06, 4.334, -10.402], [2.53, 6.73, -10.406], [5.384, 1.75, -10.182], [1.282, 4.048, -9.89], [2.806, 2.001, -9.669], [5.1, 6.517, -9.497], [1.671, 6.272, -8.812], [4.171, 1.09, -8.811], [1.301, 2.47, -8.669], [4.567, 4.695, -8.607], [4.808, 2.946, -7.925], [0.841, 0.698, -7.928], [3.052, 5.427, -7.783], [5.794, 5.433, -7.269], [3.51, 0.705, -7.029], [2.107, 2.916, -6.969], [1.944, 4.68, -6.246], [4.004, 2.573, -6.224], [4.338, 6.236, -6.219], [1.615, 1.041, -6.218], [3.869, 4.364, -5.5], [2.44, 6.54, -5.485], [5.474, 1.809, -5.25], [2.823, 1.808, -4.728], [1.195, 4.345, -4.511], [5.114, 6.555, -4.512], [1.357, 2.582, -3.738], [4.298, 1.05, -3.738], [4.627, 4.682, -3.738], [1.687, 6.214, -3.738], [0.873, 0.713, -2.982], [4.781, 2.919, -2.982], [3.157, 5.448, -2.76], [5.819, 5.448, -2.225], [3.536, 0.713, -2.003], [2.119, 2.919, -2.003], [4.349, 6.214, -1.246], [1.965, 4.682, -1.246], [1.635, 1.05, -1.246], [4.019, 2.582, -1.246], [3.865, 4.345, -0.489], [2.449, 6.551, -0.489], [5.49, 1.816, -0.267], [2.827, 1.816, 0.267], [1.203, 4.345, 0.489], [5.111, 6.551, 0.489], [1.357, 2.582, 1.246], [4.298, 1.05, 1.246], [4.627, 4.682, 1.246], [1.687, 6.214, 1.246], [0.873, 0.713, 2.003], [4.781, 2.919, 2.003], [3.157, 5.448, 2.225], [0.494, 5.448, 2.76], [3.536, 0.713, 2.982], [2.119, 2.919, 2.982], [4.349, 6.214, 3.738], [1.965, 4.682, 3.738], [1.635, 1.05, 3.738], [4.019, 2.582, 3.738], [3.865, 4.352, 4.481], [2.449, 6.556, 4.499], [5.482, 1.799, 4.693], [2.811, 1.813, 5.225], [1.206, 4.342, 5.468], [5.128, 6.543, 5.457], [4.293, 1.037, 6.189], [1.328, 2.574, 6.216], [4.637, 4.691, 6.238], [1.696, 6.253, 6.263], [4.736, 2.921, 6.933], [0.866, 0.757, 7.041], [3.165, 5.487, 7.219], [0.531, 5.471, 7.752], [3.558, 0.668, 7.882], [2.073, 2.951, 7.928], [3.848, 2.427, 8.603], [2.041, 4.698, 8.709], [4.379, 6.244, 8.742], [1.436, 1.218, 8.877], [3.896, 4.368, 9.392], [2.425, 6.692, 9.578], [5.356, 2.147, 9.705], [2.749, 1.82, 10.145], [1.248, 4.543, 10.445], [5.098, 6.78, 10.459], [5.067, 3.672, 10.54], [1.414, 6.23, 11.06], [3.188, 0.539, 11.263], [4.341, 3.803, 12.124], [2.576, 6.921, 13.257], [0.729, 4.391, 13.374], [4.279, 2.004, 13.407], [3.266, 4.558, 13.342], [1.613, 2.058, 13.469], [5.289, 6.827, 13.504], [4.358, 5.636, 15.446], [5.136, 3.252, 15.519], [0.43, 0.822, 15.474], [1.698, 5.644, 15.493], [2.482, 3.263, 15.442], [3.11, 0.82, 15.498], [2.734, 6.861, 17.572], [3.428, 4.459, 17.553], [4.101, 2.04, 17.593], [5.383, 6.856, 17.529], [0.759, 4.447, 17.584], [1.451, 2.037, 17.519], [0.414, 0.833, 19.588], [1.762, 5.682, 19.684], [2.4, 3.256, 19.611], [3.068, 0.805, 19.646], [4.433, 5.661, 19.644], [5.06, 3.257, 19.706]]}}, {"contact_face": "(110)", "contact_strains_percent": [6.2, -3.5], "area_angstrom2": 38.7, "formula": "Al23Ga32O53Ru16", "electron_barrier_eV": -0.09, "hole_barrier_eV": 4.71, "interface_energy_J_per_m2": -1.69, "rough_electron_barriers_at_the_semiconductors_upper_and_lower_faces_from_the_field_in_its_middle_eV": [-0.41, 0.24], "k_mesh": [6, 4, 1], "largest_force_eV_per_angstrom": 0.265, "relaxation_settled": true, "thickest_mixed_layer_angstrom": 0.0, "contact_atoms": 39, "contact_atoms_over_3.6_angstrom_from_the_semiconductors": 21, "structure_from_the_learned_potential": {"lattice_angstrom": [[5.325, 0.0, 0.0], [0.659, 7.264, 0.0], [-1.477, -2.517, 35.029]], "species": ["Al", "Al", "Al", "Ru", "Ru", "Ru", "Al", "Al", "Ru", "Al", "Al", "O", "O", "O", "O", "O", "Ga", "Ga", "Ga", "Ga", "O", "O", "O", "O", "O", "O", "Ga", "Ga", "Ga", "Ga", "O", "O", "O", "O", "O", "O", "Ga", "Ga", "Ga", "Ga", "O", "O", "O", "O", "O", "O", "Ga", "Ga", "Ga", "Ga", "O", "O", "O", "O", "O", "O", "Ga", "Ga", "Ga", "Ga", "O", "O", "O", "O", "O", "O", "Ga", "Ga", "Ga", "Ga", "O", "O", "O", "O", "O", "O", "Ga", "Ga", "Ga", "Ga", "O", "O", "O", "O", "O", "O", "Ga", "Ga", "Ga", "Ga", "O", "O", "O", "O", "O", "O", "Al", "Al", "Al", "Al", "Ru", "Ru", "Ru", "Al", "Al", "Al", "Ru", "Al", "Ru", "Al", "Ru", "Al", "Ru", "Al", "Ru", "Al", "Ru", "Al", "Ru", "Al", "Ru", "Al", "Ru", "Al"], "cartesian_positions_angstrom": [[0.401, 3.508, -13.358], [4.089, 5.986, -13.297], [1.922, 1.098, -13.283], [4.55, 1.154, -13.297], [3.056, 3.5, -13.288], [1.385, 5.885, -13.074], [0.354, 0.398, -11.259], [2.628, 4.813, -11.2], [3.4, 7.193, -11.148], [3.98, 2.462, -11.154], [5.406, 5.211, -10.992], [4.121, 4.168, -10.238], [5.477, 1.876, -10.195], [5.308, 6.687, -9.87], [1.378, 4.325, -9.878], [2.966, 1.771, -9.765], [2.278, 6.54, -9.069], [1.471, 2.578, -8.908], [4.422, 1.048, -8.656], [4.608, 4.56, -8.419], [0.938, 0.705, -8.018], [4.864, 2.842, -7.874], [3.118, 5.46, -7.782], [5.739, 5.46, -7.248], [2.148, 2.951, -7.119], [3.536, 0.679, -7.033], [1.903, 4.71, -6.295], [1.615, 1.071, -6.261], [4.323, 6.23, -6.176], [3.994, 2.581, -6.176], [3.832, 4.36, -5.499], [2.422, 6.558, -5.518], [5.489, 1.81, -5.272], [2.818, 1.811, -4.767], [1.184, 4.34, -4.544], [5.108, 6.56, -4.499], [1.357, 2.582, -3.738], [4.298, 1.05, -3.738], [4.627, 4.682, -3.738], [1.687, 6.214, -3.738], [0.873, 0.713, -2.982], [4.781, 2.919, -2.982], [3.157, 5.448, -2.76], [5.819, 5.448, -2.225], [3.536, 0.713, -2.003], [2.119, 2.919, -2.003], [4.349, 6.214, -1.246], [1.965, 4.682, -1.246], [1.635, 1.05, -1.246], [4.019, 2.582, -1.246], [3.865, 4.345, -0.489], [2.449, 6.551, -0.489], [5.49, 1.816, -0.267], [2.827, 1.816, 0.267], [1.203, 4.345, 0.489], [5.111, 6.551, 0.489], [1.357, 2.582, 1.246], [4.298, 1.05, 1.246], [4.627, 4.682, 1.246], [1.687, 6.214, 1.246], [0.873, 0.713, 2.003], [4.781, 2.919, 2.003], [3.157, 5.448, 2.225], [0.494, 5.448, 2.76], [3.536, 0.713, 2.982], [2.119, 2.919, 2.982], [4.349, 6.214, 3.738], [1.965, 4.682, 3.738], [1.635, 1.05, 3.738], [4.019, 2.582, 3.738], [3.856, 4.334, 4.529], [2.453, 6.554, 4.529], [5.494, 1.83, 4.763], [2.84, 1.821, 5.284], [1.21, 4.354, 5.503], [5.097, 6.538, 5.529], [4.64, 4.634, 6.214], [1.378, 2.597, 6.224], [4.315, 1.077, 6.234], [1.686, 6.211, 6.232], [0.879, 0.705, 7.013], [4.804, 2.924, 7.099], [3.174, 5.452, 7.291], [0.598, 5.447, 7.78], [2.148, 2.929, 7.972], [3.555, 0.705, 7.993], [4.418, 6.175, 8.556], [1.701, 1.138, 8.643], [1.992, 4.664, 8.825], [4.056, 2.558, 8.864], [3.826, 4.363, 9.586], [2.297, 6.793, 9.798], [0.219, 1.736, 9.835], [2.802, 1.833, 10.264], [4.883, 6.562, 10.36], [1.055, 4.253, 10.38], [0.306, 0.218, 10.93], [1.334, 2.658, 11.147], [4.765, 4.745, 11.167], [2.802, 0.132, 11.205], [1.435, 0.965, 13.072], [3.798, 5.862, 13.284], [5.345, 3.452, 13.291], [1.12, 5.833, 13.396], [2.706, 3.46, 13.414], [4.181, 1.041, 13.411], [1.874, 4.638, 15.453], [4.541, 4.635, 15.42], [3.405, 2.211, 15.449], [0.757, 2.204, 15.399], [5.622, 7.061, 15.438], [2.946, 7.074, 15.382], [5.299, 3.425, 17.545], [2.64, 3.426, 17.552], [1.527, 1.015, 17.521], [4.191, 1.006, 17.556], [3.752, 5.842, 17.518], [1.089, 5.853, 17.531], [3.403, 2.229, 19.66], [0.729, 2.232, 19.674], [5.659, 7.049, 19.633], [2.992, 7.063, 19.59], [1.844, 4.634, 19.636], [4.526, 4.622, 19.682]]}, "structure_relaxed_in_r2scan": {"lattice_angstrom": [[5.325, 0.0, 0.0], [0.659, 7.264, 0.0], [-1.398, -2.514, 35.025]], "species": ["Al", "Al", "Al", "Ru", "Ru", "Ru", "Al", "Al", "Ru", "Al", "Al", "O", "O", "O", "O", "O", "Ga", "Ga", "Ga", "Ga", "O", "O", "O", "O", "O", "O", "Ga", "Ga", "Ga", "Ga", "O", "O", "O", "O", "O", "O", "Ga", "Ga", "Ga", "Ga", "O", "O", "O", "O", "O", "O", "Ga", "Ga", "Ga", "Ga", "O", "O", "O", "O", "O", "O", "Ga", "Ga", "Ga", "Ga", "O", "O", "O", "O", "O", "O", "Ga", "Ga", "Ga", "Ga", "O", "O", "O", "O", "O", "O", "Ga", "Ga", "Ga", "Ga", "O", "O", "O", "O", "O", "O", "Ga", "Ga", "Ga", "Ga", "O", "O", "O", "O", "O", "O", "Al", "Al", "Al", "Al", "Ru", "Ru", "Ru", "Al", "Al", "Al", "Ru", "Al", "Ru", "Al", "Ru", "Al", "Ru", "Al", "Ru", "Al", "Ru", "Al", "Ru", "Al", "Ru", "Al", "Ru", "Al"], "cartesian_positions_angstrom": [[0.412, 3.515, -13.341], [3.978, 5.973, -13.312], [1.773, 1.057, -13.306], [4.397, 1.205, -13.257], [3.043, 3.431, -13.264], [1.289, 5.886, -13.063], [0.28, 0.393, -11.269], [2.51, 4.779, -11.212], [3.315, 7.161, -11.142], [3.933, 2.477, -11.096], [5.244, 5.257, -11.063], [4.052, 4.17, -10.21], [5.446, 1.852, -10.16], [5.232, 6.669, -9.815], [1.293, 4.344, -9.74], [2.943, 1.76, -9.706], [2.233, 6.474, -9.058], [1.448, 2.563, -8.89], [4.41, 1.048, -8.643], [4.718, 4.604, -8.48], [0.923, 0.685, -7.98], [4.871, 2.871, -7.855], [3.189, 5.458, -7.737], [5.779, 5.46, -7.193], [2.148, 2.934, -7.061], [3.551, 0.694, -6.985], [1.938, 4.706, -6.29], [1.622, 1.07, -6.259], [4.335, 6.222, -6.187], [4.002, 2.588, -6.188], [3.837, 4.352, -5.454], [2.438, 6.565, -5.477], [5.494, 1.813, -5.238], [2.826, 1.817, -4.726], [1.196, 4.347, -4.512], [5.107, 6.554, -4.473], [1.357, 2.582, -3.738], [4.298, 1.05, -3.738], [4.627, 4.682, -3.738], [1.687, 6.214, -3.738], [0.873, 0.713, -2.982], [4.781, 2.919, -2.982], [3.157, 5.448, -2.76], [5.819, 5.448, -2.225], [3.536, 0.713, -2.003], [2.119, 2.919, -2.003], [4.349, 6.214, -1.246], [1.965, 4.682, -1.246], [1.635, 1.05, -1.246], [4.019, 2.582, -1.246], [3.865, 4.345, -0.489], [2.449, 6.551, -0.489], [5.49, 1.816, -0.267], [2.827, 1.816, 0.267], [1.203, 4.345, 0.489], [5.111, 6.551, 0.489], [1.357, 2.582, 1.246], [4.298, 1.05, 1.246], [4.627, 4.682, 1.246], [1.687, 6.214, 1.246], [0.873, 0.713, 2.003], [4.781, 2.919, 2.003], [3.157, 5.448, 2.225], [0.494, 5.448, 2.76], [3.536, 0.713, 2.982], [2.119, 2.919, 2.982], [4.349, 6.214, 3.738], [1.965, 4.682, 3.738], [1.635, 1.05, 3.738], [4.019, 2.582, 3.738], [3.863, 4.341, 4.503], [2.45, 6.549, 4.499], [5.493, 1.83, 4.725], [2.837, 1.823, 5.246], [1.202, 4.348, 5.467], [5.107, 6.55, 5.484], [4.636, 4.638, 6.222], [1.375, 2.599, 6.229], [4.312, 1.077, 6.235], [1.686, 6.213, 6.233], [0.885, 0.715, 6.974], [4.792, 2.912, 7.056], [3.171, 5.457, 7.238], [0.572, 5.444, 7.73], [2.139, 2.94, 7.937], [3.541, 0.692, 7.944], [4.392, 6.17, 8.559], [1.698, 1.142, 8.649], [1.976, 4.675, 8.835], [4.051, 2.547, 8.879], [3.829, 4.371, 9.524], [2.293, 6.749, 9.727], [0.207, 1.711, 9.781], [2.79, 1.812, 10.208], [4.887, 6.564, 10.32], [1.03, 4.212, 10.337], [0.295, 0.214, 10.941], [1.327, 2.64, 11.18], [4.764, 4.732, 11.168], [2.783, 0.072, 11.234], [1.396, 0.938, 13.042], [3.831, 5.829, 13.269], [5.33, 3.454, 13.283], [1.15, 5.822, 13.422], [2.686, 3.445, 13.434], [4.162, 1.018, 13.43], [1.874, 4.619, 15.477], [4.547, 4.616, 15.439], [3.405, 2.195, 15.467], [0.754, 2.198, 15.389], [5.617, 7.052, 15.449], [2.942, 7.051, 15.377], [5.305, 3.401, 17.549], [2.648, 3.408, 17.57], [1.516, 1.009, 17.51], [4.179, 0.992, 17.576], [3.746, 5.822, 17.508], [1.081, 5.839, 17.54], [3.402, 2.215, 19.692], [0.733, 2.204, 19.684], [5.64, 7.032, 19.636], [2.982, 7.043, 19.524], [1.828, 4.616, 19.641], [4.504, 4.62, 19.685]]}}], "notes_on_the_results": {"notes": ["in cell 1 one or more of the contact's atoms have at least four O neighbours, as in their oxide, which the mixed layer's thickness can miss; the barrier is that of this reacted interface", "in cells 1 and 2 the two interfaces together hold much more O than the semiconductor's formula gives, as the search could add and remove atoms; a real contact with less O to draw on could have another barrier", "at electron barriers under 0.27 eV the Fermi level is inside r²SCAN's own conduction band, whose electrons may hold the barrier up", "in 1 of its 2 cells the two crystals have mixed, so the interface isn't abrupt: the barrier there is that of the mixed layer found, and not of the contact's own crystal and face, and the interface energy includes the heat of that reaction, as far as this thin cell and short search let it go", "the search could add or remove atoms at the chemical potentials given, as if from a reservoir, and the interface energy includes what that gained; had the two crystals been their only source, with pure elements left over, the same cells would give 1.01 J/m², or less if those elements reacted in turn"]}, "run_times": ["structure search with the learned potential PET-MAD, 2 runs (124 atoms): 542 to 905 s each on 16 vCPUs (AMD EPYC, Intel Xeon).", "r²SCAN relaxation in our DFT code, 2 runs (124 atoms): 211 to 257 s each on 16 vCPUs (Intel Xeon).", "r²SCAN single point in our DFT code (124 atoms): 704 s on 16 vCPUs (Intel Xeon).", "r²SCAN single point in our DFT code (124 atoms): 135 s on 16 vCPUs (Intel Xeon)."]}